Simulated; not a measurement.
{"formula": "Cu2ZnO4", "space_group": "P-1", "property": "refractive index and optical absorption", "method": {"name": "r²SCAN by independent particles, moved to HSE06's gap, without excitons, local fields, phonons or spin–orbit coupling", "program": "dft"}, "notes": ["The onsets share the error of HSE06's gap. In our one test on a compound with trivalent Cu, Ag or Au, the mixed-valent AgO, HSE06's gap was a few tenths of an eV narrower than the measured one, though it often overstates other metals' gaps between d levels.", "Coordinates of k are in the reciprocal axes of the conventional cell.", "The remaining notes are on the crystal's structure and ground state.", "The gap of an oxide of Zn, Cd, In or tetravalent Sn in r²SCAN is often half the real one."], "caution": "Some of these results are doubtful; see the notes after them.", "values": {"refractive_index_at_long_wavelengths": 2.86, "electronic_permittivity": 8.2, "refractive_index_at_589_nm": 3.59, "refractive_index_at_589_nm_by_polarisation": {"at 9° from a": 3.12, "nearly perpendicular to the ac plane": 3.73, "nearly perpendicular to the ab plane": 3.87}, "birefringence_at_long_wavelengths": 0.626, "birefringence_at_589_nm": 0.747, "abbe_number": null, "onset_of_direct_absorption_at_1_per_μm_eV": 2.02, "onset_above_band_gap_eV": 0.25, "onset_of_direct_absorption_at_10_per_μm_eV": 2.41, "direct_absorption_at_589_nm_per_μm": 2.8, "efficiency_of_an_ideal_solar_cell_0.5_μm_thick_by_direct_absorption_percent": 19.3}, "structure": {"cell": {"a": 3.2, "b": 9.087, "c": 10.003, "alpha": 88, "beta": 81.36, "gamma": 82.41}, "sites": [["Cu", "2i", -0.0051, 0.0729, 0.1163], ["Cu", "2i", 0.1669, 0.5657, 0.882], ["Cu", "2i", 0.1671, 0.4264, 0.6083], ["Cu", "2i", 0.2435, 0.0637, 0.6118], ["Zn", "2i", 0.3819, 0.7352, 0.1692], ["Zn", "2i", 0.226, 0.2322, 0.3409], ["O", "2i", 0.215, 0.7481, 0.7985], ["O", "2i", 0.1045, 0.6148, 0.5333], ["O", "2i", 0.1108, 0.3786, 0.9507], ["O", "2i", 0.2067, 0.8923, 0.0435], ["O", "2i", 0.1852, 1.011, 0.2718], ["O", "2i", 0.1659, 0.243, 0.6974], ["O", "2i", 0.3806, 0.8802, 0.5331], ["O", "2i", 0.4831, 0.4788, 0.7344]], "relaxed_in": "r²SCAN", "starting_structure": "a calculated one from the Alexandria database"}, "ground_state": {"method": "r²SCAN", "program": "dft", "energy_above_hull_meV_per_atom": 43, "magnetic_order": "none"}, "notes_on_the_results": {"notes": ["The shift to HSE06's gap, of 1.36 eV, is probably set by d or f levels. It would then be false for the other transitions, and this spectrum far from the real one.", "Every transition is moved up by 1.36 eV, which makes the least direct gap 1.94 eV, as in HSE06. The band gap in HSE06 is 1.77 eV, and without phonons nothing is absorbed between the two.", "The transition across r²SCAN's least direct gap, at the zone-boundary point k = (0, 0, 0.5), is forbidden or nearly so: its Kane energy 2|p|²/m is under 0.01 eV. No transition at that point up to 3.0 eV higher has a mean Kane energy of 1 eV.", "Some polarisation reaches 1 per μm at 1.99 eV, and at 2.08 eV all of them do, a spread of 0.10 eV. The first polarisation lies at 27° from a and the last at 21° from c, 90° apart.", "Up to 9 eV, the mean ε₂, smoothed by 0.1 eV, has a peak of 14 at 3.3 eV.", "Light of 589 nm lies above the direct gap, so the index there is the real part of a complex one, which we haven't tested and which can change fast with the wavelength. The mean index rises by 0.5854 from 656 to 486 nm, for an Abbe number of 4.4, which doesn't count, since the crystal absorbs at or near those wavelengths.", "Sunlight (AM1.5G) offers 20.4 mA/cm² above the band gap of 1.77 eV, of which a film 500 nm thick on a mirror, with no reflection at its front, absorbs 14.3 by direct transitions. With only the radiative loss of a perfect absorber with that gap, a film's efficiency would be 19.3%. That is as uncertain as the absorption near the edge.", "The shift exceeds the gap that it corrects, so the strength of the absorption near the edge is uncertain.", "If this gap lies between the filled and the empty d levels of Cu, HSE06 may overstate it, since in pyrite it sets such levels over 1 eV farther apart than GW does (Zhang and Jiang, 2021, Front. Chem. 9, 747972). The onsets would then be too high, and the index too low.", "In hindsight, the test on AgO probably shows no error of HSE06's.", "The remaining notes are on the crystal's structure and ground state.", "The crystal's relaxation moved far from the starting structure.", "The crystal lies 43 meV per atom above another structure of this formula, one from the Materials Project in space group Fd-3m."], "on_the_method": {"known_error": "In our test on pyrite, in which so large a shift was set by d levels, this method put the edge of absorption over 1 eV too high."}}, "run_times": {"this_property": ["HSE06 single point with band energies (28 atoms, 72 k-points, bands at 6 k-points): 64 s on 32 vCPUs (AMD EPYC).", "r²SCAN single point with independent-particle optics (28 atoms, 132 k-points, 217 bands, k·p interpolation between the k-points): 67 s on 16 vCPUs (AMD EPYC).", "r²SCAN single point with independent-particle optics (28 atoms, 132 k-points, 1 k-point for the optics, 35 empty bands): 42 s on 16 vCPUs (AMD EPYC).", "Together these used 63 vCPU-minutes."]}}